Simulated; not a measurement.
{"formula": "Hf2AsP", "space_group": "R3m", "property": "Bader charges", "method": {"name": "r²SCAN, with Bader's analysis of the density", "program": "our DFT code", "known_error": "In our tests on over 100 crystals, our DFT code's and VASP's mean charges of an element differed by 0.01 e in the median, and by about 0.3 e at most, in perchlorates, where our DFT code's match a calculation with all the electrons."}, "notes": ["Sites are numbered by element in the order of the structure's list, and are given only where an element's atoms differ by 0.05 e or more.", "A Bader charge is not an oxidation state: in a salt it's usually smaller, and in an alloy it also counts how the atoms share the space.", "Our own script averages the atoms' charges, and gives any maximum of the density on a bond between two like atoms of a non-metal or metalloid to those atoms.", "Electrons between the atoms, as in an electride, count as an atom's unless the density has a maximum there.", "The values leave out spin–orbit coupling."], "caution": "The crystal's structure or ground state is in some doubt; see the notes after the results.", "structure": {"cell": {"a": 3.678, "c": 19.212}, "sites": [["Hf", "3a", 0, 0, 0], ["Hf", "3a", 0, 0, 0.1832], ["As", "3a", 0, 0, 0.4238], ["P", "3a", 0, 0, 0.5927]], "relaxed_in": "r²SCAN", "starting_structure": "a calculated one from the Alexandria database"}, "values": {"mean_charges_e": {"Hf": 1.7, "As": -1.49, "P": -1.9}, "charges_of_unlike_sites_e": {"Hf1": 1.77, "Hf2": 1.63}, "mean_basin_volumes_Å3": {"Hf": 14.0, "As": 24.8, "P": 22.2}}, "ground_state": {"method": "r²SCAN", "program": "our DFT code", "energy_above_hull_meV_per_atom": 55, "magnetic_order": "none"}, "notes_on_the_results": {"notes": ["The remaining notes are on the crystal's structure and ground state.", "The crystal lies 55 meV per atom above another structure of this formula, one built by analogy with a form of Hf₂SbP, in space group P6_3/mmc."]}, "run_times": {"this_property": ["Our DFT code, r²SCAN single point with Bader charges (4 atoms, 2,916 k-points): 55 s on 4 vCPUs (Intel Xeon)."]}}